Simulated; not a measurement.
{"formula": "Gd3ZnAlS7", "space_group": "P6_3", "property": "band gap", "method": {"name": "HSE06, without phonons or spin–orbit coupling", "program": "dft", "known_error": "In our tests on 150 semiconductors to which it gave 1 to 4 eV, HSE06 missed the measured gap by 0.3 eV on average, and was up to about 1 eV too narrow in ionic ones."}, "notes": ["HSE06's band edges were sought on its k-mesh, at points where the ground state's bands lie at or near their edges, and where its own levels pointed to a narrower gap. So a place that symmetry doesn't fix is usually taken from those bands, and is only rough.", "HSE06 with spin–orbit coupling isn't set up here for magnets.", "Coordinates of k are in the reciprocal axes of the conventional cell.", "The remaining notes are on the crystal's structure and ground state.", "r²SCAN can choose the wrong magnetic order, or give one to a crystal that really has none."], "caution": "The crystal's structure or ground state is in some doubt; see the notes after the results.", "structure": {"cell": {"a": 9.785, "c": 6.21}, "sites": [["Gd", "6c", 0.1524, 0.3792, 0], ["Zn", "2a", 0, 0, 0.1602], ["Al", "2b", "1/3", "2/3", 0.4224], ["S", "2b", "1/3", "2/3", 0.7843], ["S", "6c", 0.0948, 0.572, 0.2686], ["S", "6c", 0.1099, 0.2561, 0.5795]], "relaxed_in": "r²SCAN", "starting_structure": "a calculated one from the Materials Project"}, "values": {"band_gap_eV": 3.23, "gap_type": "indirect", "valence_top_at": "near k = (0, 0, 0.07)", "conduction_bottom_at": "near k = (0, 0, 0.25)", "least_direct_gap_eV": 3.31, "least_direct_gap_at": "near k = (0, 0, 0.25)", "band_gap_with_spin_orbit_eV": null}, "ground_state": {"method": "r²SCAN", "program": "dft", "energy_above_hull_meV_per_atom": 41, "band_gap_eV": 2.54, "magnetic_order": "antiferromagnetic", "kind_of_order_is_decided_in_this_method": false}, "notes_on_the_results": {"notes": ["At their nearest, the two edges' k-points lie 0.18 Å⁻¹ apart.", "The remaining notes are on the crystal's structure and ground state.", "The crystal's relaxation moved far from the starting structure.", "The magnetic order is undecided, since the lowest states are too close to rank with confidence."]}, "run_times": {"this_property": ["HSE06 single point with band energies (24 atoms, 16 k-points, bands at 4 k-points, spin-polarised): 1.9 min on 32 vCPUs (AMD EPYC)."]}}